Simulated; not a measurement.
{"property": "formation energy and charge levels of a defect in a 2D semiconductor or insulator", "host": "monolayer phosphorene (black phosphorus)", "formula": "P", "defect": "an adatom of Bi", "symbol": "Bi_ad", "series": ["Adatoms on monolayer phosphorene, with what is put in changing", "Monolayers with Bi as an adatom, with the host changing"], "method": "Plane-wave PAW DFT in our DFT code, on a free-standing monolayer that repeats only in its plane, with no symmetry and no vibrations. r²SCAN+rVV10 made 85 rough relaxations in a cell of 48 sites at one k-point, from different sites, remade bonds, random moves and net spins, and from the lowest neutral shapes among 120 relaxations in the learned potential PET-MAD and in another. r²SCAN+rVV10 relaxed the lowest few at each charge in the main cell of 144 sites at Γ, and HSE06, which has no dispersion here, relaxed the lowest few of those, and each charge's shape at the next. r²SCAN+rVV10 also tried HSE06's lowest. rev-vdW-DF2 relaxed only r²SCAN+rVV10's lowest, or failing that HSE06's. Each of these three functionals has its own lattice, which is held. Forces were brought under 0.025 eV/Å. The charges from −2 to +2 were tried. The screened hybrid is a single point on HSE06's structure. It is r²SCAN with a share of exact exchange that follows the sheet's calculated screening, from 7% at short range to 100% at long range. Spin–orbit coupling is only in the values that name it, which are single points with any moment along the normal. Each listed charge's lowest state in the main cell was tested by our DFT code's search for lower electronic states. A charged cell is corrected to a lone defect by our own form of the dielectric-slab correction (after Komsa and others, Phys. Rev. X 4, 031044), with r²SCAN+rVV10's static polarisabilities and the far atoms' potentials.", "lab_check_and_known_error": "This kind missed its lab check for levels, sites and ionisation energies, and passed it for the type of doping. The levels were measured by tunnelling in Mo and W dichalcogenides on substrates, while these sheets are free, and are themselves uncertain by 0.1 to 0.35 eV. With spin–orbit shifts added, HSE06's one-electron levels missed 21 measured depths by 0.30 eV on average (14% of the gap, against a mark of 10%), mostly by being shallower, and ordered 87% of clearly different pairs rightly. Its charge transition levels missed 12 by 0.29 eV (15%), the screened hybrid's by 0.27 (14%), and both ordered only 55% rightly. HSE06 had the measured type of doping in 24 of 26 cases, and the site, shape or spin in 10 of 14, some of them measured on thicker crystals, and two hosts' ionisation energies missed by 3% on average. Before doubtful measurements were set aside those were 25 of 29, 10 of 15 and, for three hosts, 6%. No formation energy was checked against a measurement. In r²SCAN+rVV10, and mostly in Mo and W dichalcogenides, a cell about twice as large moved formation energies and levels by 0.02 eV on average (under 1% of the mean energy or gap), though a shallow carrier's can move by 0.2. In that functional VASP repeated 49 formation energies to 0.02 eV on average (0.7% of their mean size), and 99 levels to under 0.01 eV (0.3% of the gap). In 59 cases from across this kind, a search with three times the starts found an HSE06 state that was over 0.1 eV lower (4% of a typical gap) at 10 of 195 charges, by up to 0.85 eV, though at none in a Mo or W dichalcogenide.", "definitions": "A defect counts as named while its guests stay near their sites and no other atom leaves its own by most of a bond. Other defects of the same atoms, such as swaps, weren't searched in full. Charge transition levels are thermodynamic, between the lowest shapes and spins found at each charge, and include the weakly screened energy of charging a sheet in vacuum. Of the band gaps, only the screened hybrid's and G₀W₀'s have that energy too, so a level just beyond another method's edge (a negative depth) can be inside a free sheet's gap. The screened hybrid's depths can be a few tenths of an eV too large, as its gap is mostly wider than G₀W₀'s and lacks spin–orbit coupling. A substrate or a dielectric would narrow the gap, and make donors and acceptors shallower. A carrier spreads over the cell if its mean weight on the outer half of the atoms is over 60% of that on all. A charge that is only such a carrier isn't counted, and a method that doesn't hold a charge has no value for its levels. A defect that is positive at mid-gap acts as a donor, and one that is negative as an acceptor, while a neutral one may still be a deep trap. There two charges are given where a level lies within 0.1 eV, and a neutral defect's spread carrier counts as given up. The screening length is 2π times the in-plane polarisability. One-electron levels are Kohn–Sham eigenvalues above that method's valence band, aligned by the far atoms with no charge correction. They're among the ten bands on either side of the last filled one, less those that spread over the cell. Without spin or spin–orbit coupling each holds two electrons. HSE06's solid reservoirs have r²SCAN+rVV10's cells, which are scaled to its own minimum unless they hold layers, chains or molecules. In a limit that is rich in one of the host's elements, the monolayer sets the other's, and no further compound is considered. A method in which the monolayer is unstable against its elements has no such limits. Heights count from the bent sheet, and nearest atoms are in Å from the defect's middle, with z along the normal. Moments are Hirshfeld's. A small v is a vacancy.", "notes": ["At the charge +2, r²SCAN+rVV10 didn't hold a further hole at the defect.", "At the charge -2, r²SCAN+rVV10 didn't hold a further electron at the defect.", "In HSE06 the charge -1 is stable over less than 0.15 eV, which is within the method's error."], "host_values": {"lattice_constants_Å": {"HSE06": [3.284, 4.583], "r²SCAN+rVV10": [3.288, 4.587], "rev-vdW-DF2": [3.309, 4.541]}, "bonds_in_HSE06_Å": {"P–P": [2.2, 2.23]}, "band_gap_eV": {"HSE06": 1.6, "screened hybrid": 2.15, "r²SCAN+rVV10": 1.03, "rev-vdW-DF2": 0.78, "r²SCAN+rVV10 with spin–orbit coupling": 1.03, "G₀W₀ from r²SCAN, on HSE06's structure": 2.18}, "valence_band_from_the_vacuum_eV": {"HSE06": -5.46, "screened hybrid": -5.76, "r²SCAN+rVV10": -5.2, "rev-vdW-DF2": -5.16, "r²SCAN+rVV10 with spin–orbit coupling": -5.2}, "static_screening_length_in_r²SCAN+rVV10_Å": 32.4}, "formation_energy_when_neutral_eV": {"from solid Bi (R-3m)": {"HSE06": 1.97, "r²SCAN+rVV10": 1.92, "rev-vdW-DF2": 1.74}}, "energy_released_as_the_free_neutral_atom_joins_the_sheet_eV": {"HSE06": 0.32, "r²SCAN+rVV10": 0.63, "rev-vdW-DF2": 1.04}, "charge_with_the_Fermi_level_at_mid_gap": {"HSE06": "+1 or 0", "screened hybrid": "0", "r²SCAN+rVV10": "0", "rev-vdW-DF2": "0"}, "charges_stable_within_the_gap": {"HSE06": [1, 0, -1], "screened hybrid": [1, 0, -1]}, "charge_transition_levels": [{"transition": "(+1/0)", "from_the_vacuum_eV": {"HSE06": -4.73, "screened hybrid": -4.79, "r²SCAN+rVV10": -4.81, "rev-vdW-DF2": -4.89, "r²SCAN+rVV10 with spin–orbit coupling": -4.79}, "above_the_valence_band_eV": {"HSE06": 0.73, "screened hybrid": 0.96, "r²SCAN+rVV10": 0.38, "rev-vdW-DF2": 0.27, "r²SCAN+rVV10 with spin–orbit coupling": 0.4}, "below_the_conduction_band_eV": {"HSE06": 0.87, "screened hybrid": 1.19, "r²SCAN+rVV10": 0.65, "rev-vdW-DF2": 0.51, "r²SCAN+rVV10 with spin–orbit coupling": 0.63}}, {"transition": "(0/-1)", "from_the_vacuum_eV": {"HSE06": -3.89, "screened hybrid": -3.91, "r²SCAN+rVV10": -4.0, "rev-vdW-DF2": -4.15, "r²SCAN+rVV10 with spin–orbit coupling": -3.94}, "above_the_valence_band_eV": {"HSE06": 1.57, "screened hybrid": 1.85, "r²SCAN+rVV10": 1.2, "rev-vdW-DF2": 1.01, "r²SCAN+rVV10 with spin–orbit coupling": 1.25}, "below_the_conduction_band_eV": {"HSE06": 0.03, "screened hybrid": 0.3, "r²SCAN+rVV10": -0.17, "rev-vdW-DF2": -0.23, "r²SCAN+rVV10 with spin–orbit coupling": -0.22}}], "agreement_of_the_methods": "HSE06, r²SCAN+rVV10 and rev-vdW-DF2 agree on the sign of the formation energy from the elements, and span 0.23 eV, or 12% of the largest. HSE06, screened hybrid, r²SCAN+rVV10 and rev-vdW-DF2 agree on its charge at mid-gap, though a level lies close to there. From the vacuum, the 4 functionals' (+1/0) levels span 0.16 eV, or 10% of HSE06's gap. From the vacuum, the 4 functionals' (0/-1) levels span 0.26 eV, or 16% of HSE06's gap.", "states": [{"charge": 1, "method": "HSE06", "net_spin_μB": 0, "structure": "One Bi lies 1.86 Å beyond the sheet's outer plane of atoms, bridging two atoms, with 2 P at 2.62 Å. The sheet bends by 0.1 Å across the cell.", "Bader_charges_e": ["Bi +0.46"], "one_electron_levels_in_the_gap_eV": {"HSE06": ["1.30: empty, 86% on P, 14% on Bi", "1.49: empty, 97% on P"], "r²SCAN+rVV10 with spin–orbit coupling": ["0.84 (×2): empty", "0.97 (×2): empty"]}, "charge_correction_eV": 0.65, "nearest_atoms": ["Bi 0.00 0.00 2.88", "P 0.70 -1.64 0.96", "P -0.70 1.61 0.93", "P -2.54 -1.65 1.04", "P 2.54 1.62 1.01"], "next_states_found": [{"higher_by_eV": {"HSE06": 0.33}, "net_spin_μB": 2, "structure": "One Bi lies 2.13 Å beyond the sheet's outer plane of atoms, leaning from its nearest atom, with 1 P at 2.61 Å."}]}, {"charge": 0, "method": "HSE06", "net_spin_μB": 1, "structure": "One Bi lies 1.88 Å beyond the sheet's outer plane of atoms, bridging two atoms, with 2 P at 2.53 and 2.82 Å. The sheet bends by 0.2 Å across the cell.", "largest_moments_μB": ["Bi 0.38", "P 0.13", "P 0.10", "P 0.06"], "Bader_charges_e": ["Bi +0.28"], "one_electron_levels_in_the_gap_eV": {"HSE06": ["0.33: up, filled, 51% on P, 49% on Bi", "0.71: up, filled, 69% on P, 31% on Bi", "0.45: down, filled, 51% on P, 49% on Bi", "1.42: down, empty, 83% on P, 17% on Bi"], "r²SCAN+rVV10 with spin–orbit coupling": ["0.03: filled", "0.06: filled", "0.69: filled", "0.92: empty"]}, "nearest_atoms": ["Bi 0.00 0.00 3.12", "P -0.47 1.49 1.13", "P 1.08 -1.87 1.31", "P -2.21 -1.87 1.31", "P 2.78 1.42 1.25"], "next_states_found": [{"higher_by_eV": {"HSE06": 0.19}, "net_spin_μB": 3, "structure": "One Bi lies 3.16 Å beyond the sheet's outer plane of atoms, bridging two atoms, with 2 P at 3.30 and 3.45 Å."}]}, {"charge": -1, "method": "HSE06", "net_spin_μB": 0, "structure": "One Bi lies 1.82 Å beyond the sheet's outer plane of atoms, with 3 P at 2.47, 2.98 and 3.01 Å. The sheet bends by 0.4 Å across the cell.", "Bader_charges_e": ["Bi +0.14"], "one_electron_levels_in_the_gap_eV": {"HSE06": ["0.86 (×2): filled, 64% on P, 36% on Bi"], "r²SCAN+rVV10 with spin–orbit coupling": ["0.27 (×2): filled", "0.82 (×2): filled"]}, "charge_correction_eV": 0.58, "nearest_atoms": ["Bi 0.00 0.00 3.21", "P -0.02 1.45 1.21", "P 1.62 -1.92 1.61", "P -1.67 -1.93 1.61", "P -0.02 -3.44 1.46", "P 1.66 2.89 1.23", "P -1.70 2.89 1.23", "P -0.02 0.35 -0.70"]}], "run_times": ["r²SCAN+rVV10 single point in our DFT code (48 atoms): 12 s on 4 vCPUs (AMD EPYC).", "r²SCAN+rVV10 rough relaxations of the search, up to eight in turn, in our DFT code, 16 runs (49 atoms): 57 to 5,028 s each on 4 vCPUs (AMD EPYC, Intel Xeon).", "relaxations with a learned potential, and not DFT (49 atoms): 9 s on one shared H100.", "relaxations with the learned potential PET-MAD, and not DFT (49 atoms): 131 s on 16 vCPUs (AMD EPYC).", "r²SCAN+rVV10 single point in our DFT code, 5 runs (144 to 145 atoms): 32 to 137 s each on 16 vCPUs (AMD EPYC).", "r²SCAN+rVV10 relaxation in our DFT code, 8 runs (145 atoms): 128 to 749 s each on 16 vCPUs (AMD EPYC, Intel Xeon).", "HSE06 single point in our DFT code (144 atoms): 13 s on one H200.", "HSE06 relaxation in our DFT code, 9 runs (145 atoms): 11 to 31 s each on one H200.", "HSE06 search for a lower electronic state in our DFT code, 3 runs (145 atoms): 24 to 34 s each on one H200.", "r²SCAN+rVV10 search for a lower electronic state in our DFT code, 3 runs (145 atoms): 138 to 316 s each on 16 vCPUs (AMD EPYC, Intel Xeon).", "screened hybrid single point in our DFT code (144 atoms): 35 s on one H200.", "screened hybrid single point with a search for a lower electronic state in our DFT code, 3 runs (145 atoms): 39 to 80 s each on one H200.", "rev-vdW-DF2 single point in our DFT code (144 atoms): 20 s on 16 vCPUs (AMD EPYC).", "rev-vdW-DF2 relaxation with a search for a lower electronic state in our DFT code, 3 runs (145 atoms): 102 to 217 s each on 16 vCPUs (AMD EPYC).", "r²SCAN+rVV10 spin–orbit single point in our DFT code (144 atoms): 10 s on one H100.", "r²SCAN+rVV10 spin–orbit single point with a search for a lower electronic state in our DFT code, 3 runs (145 atoms): 10 to 25 s each on one H200."]}